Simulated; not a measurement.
{"formula": "TiP2S8", "space_group": "P-4n2", "property": "relaxed structure and formation energy", "method": {"name": "r²SCAN+rVV10", "program": "dft"}, "notes": ["A learned potential took the relaxation's first steps, and DFT finished it. No distortion of lower symmetry was looked for, except any that an order of spins or orbitals brings, so the crystal may be unstable against one.", "The hull is built from a list of measured and predicted phases of these elements, in the same method. Most of those were relaxed by a learned potential and then loosely by DFT, which in a few left the potential's cell as it was.", "In our tests the cohesive energies of 22 transition metals missed by 0.4 eV per atom on average, and a compound carries its elements' errors in proportion.", "A label such as S1 counts that element's sites, in the structure's order.", "Our list of phases has no other structure of this formula, so none was compared.", "The gap in r²SCAN+rVV10 is typically 20 to 30% too narrow, by our tests."], "values": {"formation_energy_eV_per_atom": -0.567, "energy_above_hull_meV_per_atom": 0, "cohesive_energy_eV_per_atom": 3.9, "band_gap_eV": 1.16, "gap_is_direct": true, "least_direct_gap_eV": 1.16, "density_g_per_cm3": 2.3, "volume_Å3_per_atom": 24.01, "magnetic_order": "none", "dimensions_of_bonding": 3, "is_polar": false, "nearest_neighbours_Å": {"P–S": 1.98, "S–S": 2.03, "Ti–S": 2.49}, "neighbours": {"Ti": "8 S at 2.49 to 2.60 Å", "P": "4 S at 1.98 to 2.13 Å", "S1": "1 P at 1.98 Å and 1 Ti at 2.60 Å (P–S–Ti 85°)", "S2": "2 P at 2.11 and 2.13 Å (107° apart)", "S3": "1 S at 2.03 Å and 2 Ti at 2.49 and 2.51 Å", "S4": "1 P at 1.99 Å and 1 Ti at 2.56 Å (P–S–Ti 86°)"}, "shortest_distances_of_other_pairs_Å": {"Ti–Ti": 3.17}, "lowest_mixture_of_other_formulas": [{"formula": "P2S7", "space_group": "P-1", "share_of_atoms": 0.409, "formation_energy_eV_per_atom": -0.174, "structure_is_from": "the Materials Project"}, {"formula": "TiP2S6", "space_group": "Fdd2", "share_of_atoms": 0.409, "formation_energy_eV_per_atom": -0.687, "structure_is_from": "the Materials Project"}, {"formula": "TiS3", "space_group": "P2_1/m", "share_of_atoms": 0.182, "formation_energy_eV_per_atom": -1.161, "structure_is_from": "the Materials Project"}], "energy_above_that_mixture_meV_per_atom": -4}, "structure": {"cell": {"a": 12.166, "c": 7.138}, "sites": [["Ti", "4f", 0.0921, 0.4079, 0.25], ["P", "8i", 0.0735, 0.1726, 0.0767], ["S", "8i", 0.0089, 0.7779, 0.3008], ["S", "8i", 0.0217, 0.8548, 0.834], ["S", "8i", 0.0578, 0.5599, 0.4803], ["S", "8i", 0.1835, 0.2861, 0.003]], "relaxed_in": "r²SCAN+rVV10", "before_relaxation": {"source": "a guess, made by putting other elements into another crystal's structure, and relaxing or resizing it with learned potentials", "space_group": "P-4n2", "cell": {"a": 12.17, "c": 7.626}, "sites": [["Ti", "4f", 0.0906, 0.4094, 0.25], ["P", "8i", 0.0747, 0.1744, 0.0749], ["S", "8i", 0.0064, 0.7798, 0.2887], ["S", "8i", 0.0219, 0.8514, 0.8491], ["S", "8i", 0.058, 0.5598, 0.4655], ["S", "8i", 0.1824, 0.2911, 0.0111]]}}, "notes_on_the_results": {"notes": ["Its formula gives only the ratio of its atoms. Judged by their distances, some form P4S12 groups.", "Through its 8 S, Ti shares a face with 1 Ti, and edges with 2 P. Through its 4 S, P shares an edge with 1 Ti, and corners with 2 P (P–S–P 107°).", "The formation energy is relative to ω-Ti (lower in r²SCAN+rVV10 than its usual form), black P (measured enthalpies usually start from red P or else from white P, which lies higher) and orthorhombic S₈.", "The relaxed crystal is itself among the listed phases, one built by analogy with a form of NbP₂S₈.", "No lower state came from starting with parallel or opposed spins.", "The band gap is direct, at Γ."], "on_the_method": {"known_error": "On compounds with a large volume per atom in our tests, it missed measured formation enthalpies by 0.06 eV per atom and volumes by 1.7% on average. Its competing phases and elements may have used any of our builds. Put on one zero, their energies agreed within 0.13 meV per atom in nine of ten, but about one magnetic run in fifty ended in another state."}}, "run_times": {"relaxation_and_ground_state": ["The learned potential PET-MAD, first guess at the structure, which DFT may not use (44 atoms): 16 s on 4 vCPUs (AMD EPYC).", "r²SCAN+rVV10 single point, 3 runs (44 atoms): from 15 s (8 k-points, spin-polarised, light settings) to 20 s (54 k-points) on 16 vCPUs (AMD EPYC), summing to 51 s.", "r²SCAN+rVV10 single point (44 atoms, 8 k-points, light settings): 18 s on 4 vCPUs (AMD EPYC).", "r²SCAN+rVV10 relaxation (44 atoms, 8 k-points, 8 steps): 29 s on 16 vCPUs (AMD EPYC).", "r²SCAN+rVV10 single point with band energies, 2 runs (44 atoms, 8 k-points): 11 s (bands at 3 k-points) and 27 s (bands at 30 k-points) on 16 vCPUs (AMD EPYC).", "Together these used 34 vCPU-minutes."]}}